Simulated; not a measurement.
{"series": "SH on the dangling bonds in a stack of Al₂O₃ on 4H-SiC(0001)", "what_changes": "the site", "about": "These values are gathered from the members' own records, and the series may have further members that aren't given here. A pair of members is compared in the methods that have both. The methods disagree on it if two put it in opposite orders, each by more than any stated margin, and it's otherwise too close to tell if one is within that margin. Signs are counted likewise. A percentage is null where the mean size is within the margin. Agreement between methods doesn't show that they're right.", "quantities": [{"quantity": "the binding energy against the free atoms or radicals, in eV, with the Fermi level at mid-gap in 4H-SiC", "methods_and_checks": ["Plane-wave PAW DFT, with waves that fade out about a cutoff of 510 eV and end at 561, the one k-point (¼, ¼, ¼) and 0.01 eV of Gaussian smearing. The meta-GGA r²SCAN and the screened hybrid HSE06 each relaxed all the atoms, at a fixed lattice. The learned potential PET-MAD proposed the forms. Each defect is in its lowest held charge, and a group such as OH is whole unless a note says otherwise. A layer's band edges are calculated apart, in the same functional on a k-mesh, and lined up by the potential at its inner atoms. They are the bulk material's, and lack a thin layer's confinement, though a monolayer's are those of the lone sheet. A crystal's have r²SCAN's shift from spin–orbit coupling, which nothing else has, and a glass's lie in the tails of its bands. Against 10 measured activation energies of H₂'s reaction with dangling bonds and of the H's loss, with zero-point terms, HSE06 was 0.35 eV off on average (16% of their size). That missed our marks, but beat predicting no change between like cases. The others' mean misses were: HISS 0.36 eV (17%), r²SCAN 0.39 eV (18%). At the Si and Ge of a channel, its barriers counted from H₂ in the gas were on average 0.33 eV too low (21%), and its energies to free an H atom 0.48 eV too high (18%). Some of the measured barriers count from H₂ dissolved in the oxide, which could move that first error by 0.1 eV (6%) either way. Those are all in Si, SiGe, SiC or SiO₂, and no other material's, passivant's or step's energy was checked. r²SCAN's anharmonic X–H stretches were on average 2.6% from 12 measured ones, some of them on free surfaces. That failed our check, as it did no better between like cases than predicting no change. Against 10 measured levels of dangling bonds at Si and SiC under SiO₂, HSE06 was 0.58 eV off on average (28% of the gap). That failed our check, as it did no better between like cases than predicting no change. On Si its +1/0 levels were on average 0.31 eV too low (28%), and its 0/−1 levels 0.13 eV too high (12%). On SiC those of a C adatom over a second-layer C, which may not be the measured centre, were 2.01 eV too high (62%). On the hollow site, which was tried afterwards, its +1/0 level was 0.43 eV too low (13%), and its 0/−1 level 0.92 eV too high (28%). Against 46 measured levels of main-group defects in bulk crystals, placed in the middle of such stacks' channels, HSE06 gave a value for 43, and was 0.13 eV off on average (7% of the gap). That missed our marks, but beat predicting no change between like cases. Against 24 measured levels of transition metals placed likewise, HSE06 was 0.18 eV off on average (13% of the gap). That passed our check. Against 9 measured levels in insulators, which are less surely assigned, HSE06 gave a value for 7, and was 0.54 eV off on average (8% of the insulator's calculated gap), mostly too low. That missed our marks, but beat predicting no change between like cases. Against 36 measured valence offsets at insulators, HSE06 was 0.73 eV off on average (36% of their size), mostly too low. That missed our marks, but beat predicting no change between like cases. HSE06's isotropic hyperfine couplings were a median of 22% from 9 measured ones. That missed our marks, but beat predicting no change between like cases. For Al₂O₃ on 4H-SiC(0001), the HSE06 barrier for holes from 4H-SiC into amorphous Al₂O₃, at its (0001) face, is 0.25 eV (14%) under one laboratory's measurement. For Al₂O₃ on 4H-SiC(0001), the HSE06 barrier for electrons from 4H-SiC into amorphous Al₂O₃, at its (0001) face, is 0.89 eV (57%) under one laboratory's measurement. On Al₂O₃ on 4H-SiC(0001): The disorder of so small a cell leaves a built-in field of about 0.9 V/nm in the film, in HSE06, which shifts its levels with depth."], "members": [{"member": "a dangling bond on C, backed by three Si, at H172, 1.1 Å into the 4H-SiC from interface 2, the C face, (000-1), of 4H-SiC under Al₂O₃", "note": "At mid-gap HSE06 has the charge −1 when bare, and 0 with the passivant. The stack was built round an H atom at this site, so a larger passivant may have less room than one that was there as the insulator grew. In HSE06 the passivant isn't only a cap, as it also bonds to other atoms: in charge 0, Al193 and Al249. Such a charge's energies aren't those of one bond. In HSE06's charge −1 the group has come apart, as H287 has left it. In HSE06's charge −1 the passivant has left the defect's own atoms, and bonds to Al193, O256 and Al261. In HSE06's charge −2 the group has come apart, as H287 has left it. In HSE06's charge −2 the passivant has left the defect's own atoms, and bonds to Al193, O256, Al261 and Al280. With the passivant: In HSE06's charge −1 and −2 every held start rebonded, so that the defect left the site at which it was made, or spread into the glass. A level to a charge that stayed includes that rearrangement, which needn't be undone when the carrier returns. With the passivant: In r²SCAN charge 0 lies 0.11 eV lower, by its relaxation alone, once the defect has moved to a site nearby, which isn't counted here.", "HSE06": -0.46, "HISS": -0.41, "r²SCAN": -0.57}, {"member": "a dangling bond on Si, backed by three C, at H151, 0.9 Å into the 4H-SiC from interface 1, the Si face, (0001), of 4H-SiC under Al₂O₃", "note": "At mid-gap HSE06 has the charge +1 when bare, and 0 with the passivant. The stack was built round an H atom at this site, so a larger passivant may have less room than one that was there as the insulator grew. In HSE06 the passivant isn't only a cap, as it also bonds to other atoms: in charge +2, O213; in charge +1, Al200; in charge 0, Al200 and Al264. Such a charge's energies aren't those of one bond. In HSE06's charge +2 the group has come apart, as H287 has left it. In HSE06's charge +1 the group has come apart, as H287 has left it. With the passivant: In HSE06's charge +2 and +1 every held start rebonded, so that the defect left the site at which it was made, or spread into the glass. A level to a charge that stayed includes that rearrangement, which needn't be undone when the carrier returns. With the passivant: In r²SCAN charge 0 lies 0.16 eV lower, by its relaxation alone, once the defect has moved to a site nearby, which isn't counted here.", "HSE06": 1.22, "HISS": 1.25, "r²SCAN": 1.36}], "agreement": {"margin": 0.05, "all methods": {"on_each_member's_sign": {"agree": 2, "disagree": 0}, "on_each_pair's_order": {"agree": 1, "disagree": 0}}, "HISS against HSE06": {"on_each_member's_sign": {"agree": 2, "disagree": 0}, "on_each_pair's_order": {"agree": 1, "disagree": 0}, "mean_difference": 0.04, "mean_absolute_difference_as_percent_of_the_mean_size": 4.8, "mean_absolute_difference_in_changes_between_members_as_percent_of_their_mean_size": 1.2}, "r²SCAN against HSE06": {"on_each_member's_sign": {"agree": 2, "disagree": 0}, "on_each_pair's_order": {"agree": 1, "disagree": 0}, "mean_difference": 0.015, "mean_absolute_difference_as_percent_of_the_mean_size": 14.9, "mean_absolute_difference_in_changes_between_members_as_percent_of_their_mean_size": 14.9}}}, {"quantity": "the energy that passivation takes up, in eV, with atoms exchanged with their elements and the Fermi level at mid-gap in 4H-SiC", "methods_and_checks": ["Plane-wave PAW DFT, with waves that fade out about a cutoff of 510 eV and end at 561, the one k-point (¼, ¼, ¼) and 0.01 eV of Gaussian smearing. The meta-GGA r²SCAN and the screened hybrid HSE06 each relaxed all the atoms, at a fixed lattice. The learned potential PET-MAD proposed the forms. Each defect is in its lowest held charge, and a group such as OH is whole unless a note says otherwise. A layer's band edges are calculated apart, in the same functional on a k-mesh, and lined up by the potential at its inner atoms. They are the bulk material's, and lack a thin layer's confinement, though a monolayer's are those of the lone sheet. A crystal's have r²SCAN's shift from spin–orbit coupling, which nothing else has, and a glass's lie in the tails of its bands. Against 10 measured activation energies of H₂'s reaction with dangling bonds and of the H's loss, with zero-point terms, HSE06 was 0.35 eV off on average (16% of their size). That missed our marks, but beat predicting no change between like cases. The others' mean misses were: HISS 0.36 eV (17%), r²SCAN 0.39 eV (18%). At the Si and Ge of a channel, its barriers counted from H₂ in the gas were on average 0.33 eV too low (21%), and its energies to free an H atom 0.48 eV too high (18%). Some of the measured barriers count from H₂ dissolved in the oxide, which could move that first error by 0.1 eV (6%) either way. Those are all in Si, SiGe, SiC or SiO₂, and no other material's, passivant's or step's energy was checked. r²SCAN's anharmonic X–H stretches were on average 2.6% from 12 measured ones, some of them on free surfaces. That failed our check, as it did no better between like cases than predicting no change. Against 10 measured levels of dangling bonds at Si and SiC under SiO₂, HSE06 was 0.58 eV off on average (28% of the gap). That failed our check, as it did no better between like cases than predicting no change. On Si its +1/0 levels were on average 0.31 eV too low (28%), and its 0/−1 levels 0.13 eV too high (12%). On SiC those of a C adatom over a second-layer C, which may not be the measured centre, were 2.01 eV too high (62%). On the hollow site, which was tried afterwards, its +1/0 level was 0.43 eV too low (13%), and its 0/−1 level 0.92 eV too high (28%). Against 46 measured levels of main-group defects in bulk crystals, placed in the middle of such stacks' channels, HSE06 gave a value for 43, and was 0.13 eV off on average (7% of the gap). That missed our marks, but beat predicting no change between like cases. Against 24 measured levels of transition metals placed likewise, HSE06 was 0.18 eV off on average (13% of the gap). That passed our check. Against 9 measured levels in insulators, which are less surely assigned, HSE06 gave a value for 7, and was 0.54 eV off on average (8% of the insulator's calculated gap), mostly too low. That missed our marks, but beat predicting no change between like cases. Against 36 measured valence offsets at insulators, HSE06 was 0.73 eV off on average (36% of their size), mostly too low. That missed our marks, but beat predicting no change between like cases. HSE06's isotropic hyperfine couplings were a median of 22% from 9 measured ones. That missed our marks, but beat predicting no change between like cases. For Al₂O₃ on 4H-SiC(0001), the HSE06 barrier for holes from 4H-SiC into amorphous Al₂O₃, at its (0001) face, is 0.25 eV (14%) under one laboratory's measurement. For Al₂O₃ on 4H-SiC(0001), the HSE06 barrier for electrons from 4H-SiC into amorphous Al₂O₃, at its (0001) face, is 0.89 eV (57%) under one laboratory's measurement. On Al₂O₃ on 4H-SiC(0001): The disorder of so small a cell leaves a built-in field of about 0.9 V/nm in the film, in HSE06, which shifts its levels with depth."], "members": [{"member": "a dangling bond on C, backed by three Si, at H172, 1.1 Å into the 4H-SiC from interface 2, the C face, (000-1), of 4H-SiC under Al₂O₃", "note": "At mid-gap HSE06 has the charge −1 when bare, and 0 with the passivant. The stack was built round an H atom at this site, so a larger passivant may have less room than one that was there as the insulator grew. In HSE06 the passivant isn't only a cap, as it also bonds to other atoms: in charge 0, Al193 and Al249. Such a charge's energies aren't those of one bond. In HSE06's charge −1 the group has come apart, as H287 has left it. In HSE06's charge −1 the passivant has left the defect's own atoms, and bonds to Al193, O256 and Al261. In HSE06's charge −2 the group has come apart, as H287 has left it. In HSE06's charge −2 the passivant has left the defect's own atoms, and bonds to Al193, O256, Al261 and Al280. With the passivant: In HSE06's charge −1 and −2 every held start rebonded, so that the defect left the site at which it was made, or spread into the glass. A level to a charge that stayed includes that rearrangement, which needn't be undone when the carrier returns. With the passivant: In r²SCAN charge 0 lies 0.11 eV lower, by its relaxation alone, once the defect has moved to a site nearby, which isn't counted here.", "HSE06": 1.8, "HISS": 1.64, "r²SCAN": 2.01}, {"member": "a dangling bond on Si, backed by three C, at H151, 0.9 Å into the 4H-SiC from interface 1, the Si face, (0001), of 4H-SiC under Al₂O₃", "note": "At mid-gap HSE06 has the charge +1 when bare, and 0 with the passivant. The stack was built round an H atom at this site, so a larger passivant may have less room than one that was there as the insulator grew. In HSE06 the passivant isn't only a cap, as it also bonds to other atoms: in charge +2, O213; in charge +1, Al200; in charge 0, Al200 and Al264. Such a charge's energies aren't those of one bond. In HSE06's charge +2 the group has come apart, as H287 has left it. In HSE06's charge +1 the group has come apart, as H287 has left it. With the passivant: In HSE06's charge +2 and +1 every held start rebonded, so that the defect left the site at which it was made, or spread into the glass. A level to a charge that stayed includes that rearrangement, which needn't be undone when the carrier returns. With the passivant: In r²SCAN charge 0 lies 0.16 eV lower, by its relaxation alone, once the defect has moved to a site nearby, which isn't counted here.", "HSE06": 0.13, "HISS": -0.02, "r²SCAN": 0.08}], "agreement": {"margin": 0.05, "all methods": {"on_each_member's_sign": {"agree": 1, "disagree": 0, "too_close_to_tell": 1}, "on_each_pair's_order": {"agree": 1, "disagree": 0}}, "HISS against HSE06": {"on_each_member's_sign": {"agree": 1, "disagree": 0, "too_close_to_tell": 1}, "on_each_pair's_order": {"agree": 1, "disagree": 0}, "mean_difference": -0.155, "mean_absolute_difference_as_percent_of_the_mean_size": 16.1, "mean_absolute_difference_in_changes_between_members_as_percent_of_their_mean_size": 0.6}, "r²SCAN against HSE06": {"on_each_member's_sign": {"agree": 2, "disagree": 0}, "on_each_pair's_order": {"agree": 1, "disagree": 0}, "mean_difference": 0.08, "mean_absolute_difference_as_percent_of_the_mean_size": 13.5, "mean_absolute_difference_in_changes_between_members_as_percent_of_their_mean_size": 15.6}}}]}